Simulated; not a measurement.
{"film": "amorphous In–Ga oxide (In:Ga = 1:1)", "defect": "one added H", "series": "Added H atoms in amorphous In–Ga oxide (In:Ga = 1:1), from site to site", "method": "Plane-wave PAW DFT in our DFT code, at the one k-point (¼, ¼, ¼) and at the film's own fixed lattice. r²SCAN found the structures, with the middle of a smooth cutoff at 330 eV in the searches and then at 540 eV. HSE06, DD-PBE0 and HISS are single points at those structures, at 510 eV. DD-PBE0 has 1/ε∞ = 0.275 of exact exchange, by the film's calculated ε∞, and HISS is a double range-separated hybrid. An even number of electrons was relaxed without spin, and then tested for a lower magnetic state in r²SCAN, but in the hybrids only at saddles with a narrow gap. \"HSE06, relaxed\" is no single point, but has each structure converged again in HSE06. At each charge DFT relaxed starting structures about the site, and for a full shell that stayed there a learned potential proposed more. The lowest form at the site was taken, which needn't be the lowest in the cell. Where hops were searched, it then settled, step by step, into any lower minimum that it reaches with its electrons kept, either over less than 0.2 eV or, if that minimum is no hop away, by a way no higher than its lowest hop. Values are for the settled form unless they say otherwise. H was searched throughout one sphere, of radius 3.5 Å about an O, so its forms lie at different places. At +1 it's a hydroxyl. At −1 it was searched as H⁻ on metal, and separately as a hydroxyl beside two electrons that metals trap within 4.2 Å of the H, and a level takes the lower of those in each method unless it says otherwise. That second search mostly began by drawing two metals together as the O between them made way. It had no learned potential, hops or settling, so how fast its form arises is unknown, and charge 0 wasn't started from it. A formation energy has the Fermi level at the conduction edge, counts O from ½O₂ and H from ½H₂ at rest, and has Kumagai and Oba's correction for a charge's images. A level (q/q′) is the Fermi level at which those charges tie. Levels are counted from the same method's conduction edge in the perfect cell, with its atoms at rest, so a negative one is in the gap and a positive one in the band. That edge is at Γ, from a 2×2×2 mesh. Electrons that spread over more than a quarter of the atoms are the band's, and give no value. Atoms' shares and charges, lengths and harmonic wavenumbers are r²SCAN's. A free energy adds the ideal gas and three modes for each atom that comes or goes, and no other change in the film's vibrations or edges. To see whether the glass itself had relaxed, each full shell's form was undone, with any missing O put back in the best of up to 25 holes. A form one hop away wasn't, and may include such a gain. It's the end of one of the lowest few hops, and others may end lower. In, Ga and Zn count as bonded to O within 2.65, 2.35 and 2.5 Å, and to H within 2.45, 2.2 and 2.25. A bond to O is broken or made if it passes that by 0.15 Å on both sides. Coordinates are in Å from the O, the vacant site, the H or the middle of two H.", "film's_making": "The film is modelled by 8 cubic, periodic and stoichiometric cells of 180 atoms, with no surface and no hydrogen of their own. A learned potential cooled each from a melt, at 10 K/ps from 1,900 to 700 K, at no pressure. r²SCAN relaxed the cells to zero pressure, though a cube keeps a shear stress of about 1 GPa, and aged them: it put a vacancy (neutral, and +2) or a proton at each O, or a hydride beside each metal atom, relaxed, undid that and relaxed again, and kept any form that was over 0.04 eV lower with no O–O or metal–metal bond. A wider search can still find lower ones. A sputtered or ALD film isn't made so, and its structure may differ.", "known_errors": "At 34 sites r²SCAN's search was repeated with twice the effort and another seed. Of their 60 forms, 49 kept their energy within 0.05 eV. Seven came out lower, by up to 0.4 eV (about 30% of r²SCAN's gap), and four higher, by up to 0.75. Forms in five compositions were relaxed again in cells eight times as large, in r²SCAN at the lower cutoff and with no new search. Some bare vacancies then gave their electrons to the band, and fell by 0.4 to 1.5 eV (30% of r²SCAN's gap or more), so the small cell can hold forms that a film wouldn't. They were all three neutral ones whose filled level lay within 0.3 eV of the conduction edge, three of 13 from there to 0.7, and seven of nine at +1 within 0.6, but none of 13 deeper forms. With electrons kept at the defect, 39 levels moved by 0.05 eV (root mean square; 4% of that gap), and 81 formation energies by 0.06, but 20 others, in which more than five atoms move over 0.5 Å, by 0.18 (15%). At the same structures, 16 r²SCAN levels differed in VASP by 0.04 eV, and 40 formation energies by 0.07 (root mean squares; 3 and 5% of the gap). From each method's conduction edge, 29 levels lay on average 0.57 eV higher in r²SCAN than in the RPA with G₀W₀'s edge, and 0.40 higher in HSE06 (19 and 14% of G₀W₀'s gap). DD-PBE0's and HISS's differed from the RPA's by 2 and 5% of it (root mean squares), though their gaps are 17% wider. Those tests were made before the hydroxyl was searched at −1. With about twice the starts its energy stayed within 0.05 eV at 17 of 24 sites, fell at six, by up to 0.3 eV (about 25% of r²SCAN's gap), and rose at one, by 0.4. A site then also starts from the whole cell's other minima, which lowered about one in eight, by a median of 0.3 eV and up to 1.2. Others may be missed by as much. In cells eight times as large, 20 forms with two electrons trapped beside one H were relaxed again too. Five of the nine whose filled level lay over r²SCAN's conduction edge or within 0.3 eV of it gave them to the band, but none of 11 deeper ones. With their electrons kept, their levels moved by 0.05 eV (root mean square; 3% of r²SCAN's gap). With the hydroxyl, 13 r²SCAN levels differed in VASP by 0.02 eV (2% of the gap), and 11 lay on average 0.57 eV over the RPA's, HSE06's 0.36 over, DD-PBE0's 0.04 under and HISS's 0.06 over (19, 12, 1 and 2% of G₀W₀'s gap). The correction for images puts its whole charge at the H, which by a model of two point charges lowers its level by about 0.02 eV.", "lab_check": "We found no measured thermodynamic level or formation energy of this defect in an amorphous film, so those and their trends with composition are unchecked. r²SCAN and HSE06 make H a shallow donor in crystalline ZnO, In₂O₃ and β-Ga₂O₃, as H or muonium is observed to be, while DD-PBE0 and HISS put its (+1/−1) level 0.3 eV under β-Ga₂O₃'s conduction edge. In dense amorphous InGaZnO₄ each method makes the lowest H⁺ stabler than the lowest H⁻ up to the conduction edge, in all eight cells, and in HSE06 no neutral atom was stable at any of 58 sites, as measured carriers and muons imply. A hydroxyl beside two trapped electrons, which was searched after that check, is stabler than the cell's lowest H⁺ at the edge in one of them in DD-PBE0 and HISS, and in none in r²SCAN or HSE06. With no bar set, H⁻'s filled level there (at the 50 or so sites where it stood out from the valence band) was on average 27% shallower in HSE06 than a measured state that grows with H but may be OH's, and 3 to 6% deeper in HISS and DD-PBE0. Five of hydrogen's harmonic wavenumbers in crystalline ZnO and In₂O₃ were 5.3% from measured ones in r²SCAN (root mean square, with the stretches' anharmonicity taken out), which just misses our bar of 5%. HSE06's gap of amorphous InGaZnO₄ is 21% under measured ones, and DD-PBE0's and HISS's are 8 to 9% over.", "cell": {"atoms": "In36 Ga36 O108", "side_Å": 13.21, "film's_density_g/cm³": 6.02}, "site": "cell 2, site 105, an O that was chosen at random, apart from its cell's others", "cell's_gap_eV": {"r²SCAN": 1.57, "HSE06": 2.59, "DD-PBE0": 3.52, "HISS": 3.54, "HSE06, relaxed": 2.65}, "calculated_static_permittivity_in_the_correction": 12.9, "charges": [{"charge": "+1", "starting_structures": "52, of which 10 went to another place or bonding", "hydrogen_is": "a hydroxyl", "hydrogen": [{"nearest_O_Å": 0.971, "next_O_Å": 2.23, "between_those_O_Å": 2.88, "nearest_O's_metals": "Ga at 1.95 Å (5 O), In at 2.09 Å (6 O), In at 2.49 Å (6 O)", "Bader_charge_e": 0.62}], "from_the_chosen_site_Å": 2.74, "film's_change": {"furthest_move": "O by 0.56 Å", "move_over_0.5_Å": "2 O", "bonds_broken": "1 In–O", "bonds_made": "1 In–O"}, "atoms_within_3.5_Å_xyz": "H 0.00 0.00 0.00; O -0.15 -0.96 -0.08; O -0.87 1.50 -1.40; O 1.46 1.36 1.24; Ga -1.90 -1.52 -0.74; Ga -2.11 1.57 -0.03; O -2.68 -0.19 0.39; In 0.79 -2.30 1.22; O 2.48 -1.53 -0.28; In 2.94 0.52 -0.22; O 1.41 -0.11 -2.64; In 1.10 -2.03 -1.93; O -1.10 -1.54 -2.50; O 2.16 2.30 -1.11; O 1.38 -1.06 2.90; Ga 1.54 0.76 2.96; In -0.53 0.45 -3.37; O -1.64 2.78 1.26", "H's_wavenumbers_cm⁻¹": [3630, 909, 625], "formation_energy_eV": {"r²SCAN": -1.06, "HSE06": -0.93, "DD-PBE0": -0.55, "HISS": -0.67, "HSE06, relaxed": -0.88}, "of_which_the_images'_correction_in_r²SCAN_eV": 0.12}, {"charge": "0", "searched_without": "any start from the hydroxyl beside trapped electrons, which with one electron may be a form too, and the lowest", "starting_structures": "2, of which 2 gave electrons to the conduction band", "no_form": "r²SCAN found none here, and the hybrids weren't tried."}, {"charge": "−1", "searched_as": "H⁻ on metal", "starting_structures": "45, of which 4 went to another place or bonding and 11 gave electrons to the conduction band", "hydrogen_is": "H on metal", "hydrogen": [{"nearest_O_Å": 2.351, "its_metals": "Ga at 1.71 Å (4 O), In at 1.98 Å (5 O)", "Bader_charge_e": -0.46}], "from_the_chosen_site_Å": 3.33, "film's_change": {"furthest_move": "O by 0.56 Å", "move_over_0.5_Å": "2 O"}, "atoms_within_3.5_Å_xyz": "H 0.00 0.00 0.00; Ga 0.91 1.40 -0.37; In -0.87 -1.08 1.40; O 2.13 0.54 0.83; O -2.41 -0.50 0.16; O 0.09 1.62 -2.06; O -0.13 2.83 0.34; O -0.41 0.69 2.87; O 0.81 -1.96 2.28; O -1.23 -2.92 0.38; Ga -0.40 0.33 -3.28; O -1.04 -1.38 -2.84; In -1.36 2.32 1.98; In 1.83 -0.23 2.89; Ga 3.45 -0.36 -0.24", "H's_wavenumbers_cm⁻¹": [1533, 888, 616], "highest_filled_Kohn–Sham_level_with_over_8%_on_H,_where_near_or_over_the_valence_edge_eV": {"r²SCAN": -1.22, "HSE06": -2.1, "DD-PBE0": -3.01, "HISS": -2.93, "HSE06, relaxed": -2.16}, "formation_energy_eV": {"r²SCAN": 1.36, "HSE06": 1.21, "DD-PBE0": 0.79, "HISS": 0.75, "HSE06, relaxed": 1.17}, "of_which_the_images'_correction_in_r²SCAN_eV": 0.12, "to_add_for_a_free_energy_eV": {"for its H, against 0.05 bar of H₂": {"100 °C": 0.3}}}, {"charge": "−1", "searched_as": "a hydroxyl beside two trapped electrons", "starting_structures": "97, of which 11 went to another place or bonding, 53 gave electrons to the conduction band and 10 trapped their charge elsewhere in the film", "hydrogen_is": "a hydroxyl", "hydrogen": [{"nearest_O_Å": 0.98, "next_O_Å": 2.09, "between_those_O_Å": 2.69, "nearest_O's_metals": "Ga at 1.89 Å (4 O), In at 2.30 Å (6 O), In at 2.46 Å (5 O)", "Bader_charge_e": 0.62}], "trapped_electrons": {"of_the_highest_filled_level": "In with 4 O has 35% (and gains 0.95 e), In with 5 O has 5% (and gains 0.09 e)", "closest_of_those_metals": "In–In at 3.45 Å, against 3.88 in the perfect film"}, "from_the_chosen_site_Å": 2.25, "film's_change": {"furthest_move": "O by 2.43 Å", "move_over_0.5_Å": "27 O, 9 In and 4 Ga", "bonds_broken": "13 In–O and 6 Ga–O", "bonds_made": "13 In–O and 3 Ga–O"}, "atoms_within_3.5_Å_xyz": "H 0.00 0.00 0.00; O -0.73 -0.08 0.64; O 1.93 -0.45 0.64; O 0.44 -0.83 -2.02; Ga -1.99 1.31 0.49; In 0.62 -0.77 2.37; O 1.49 1.87 -1.02; In -1.32 -2.40 0.03; Ga 1.00 0.86 -2.49; Ga 2.69 1.18 0.22; O -0.04 -2.63 1.57; O -1.45 2.78 -0.55; O -2.28 -1.84 -1.68; O -0.72 1.21 -3.08", "H's_wavenumbers_cm⁻¹": [3503, 1010, 703], "trapped_electrons'_Kohn–Sham_level_eV": {"r²SCAN": -0.45, "HSE06": -0.98, "DD-PBE0": -1.8, "HISS": -1.43}, "formation_energy_eV": {"r²SCAN": 0.94, "HSE06": 0.62, "DD-PBE0": 0.21, "HISS": 0.18}, "of_which_the_images'_correction_in_r²SCAN_eV": 0.03, "relaxed_at_+1,_in_r²SCAN_at_the_lower_cutoff": {"over_the_form_given_at_+1_eV": 1.64, "film's_furthest_atom_from_its_first_place_Å": 1.75}}], "level_(+1/−1)_from_the_conduction_edge_eV": {"r²SCAN": 1.0, "HSE06": 0.77, "DD-PBE0": 0.38, "HISS": 0.42}, "that_level_with_each_form_at_−1_eV": {"searched as H⁻ on metal": {"r²SCAN": 1.21, "HSE06": 1.07, "DD-PBE0": 0.67, "HISS": 0.71, "HSE06, relaxed": 1.03}, "searched as a hydroxyl beside two trapped electrons": {"r²SCAN": 1.0, "HSE06": 0.77, "DD-PBE0": 0.38, "HISS": 0.42}}, "stable_charge_at_the_conduction_edge,_before_any_hop": {"r²SCAN": "+1", "HSE06": "+1", "DD-PBE0": "+1", "HISS": "+1"}, "those_methods_agree_on_it": true, "repeats": [{"method": "Exact exchange with RPA correlation in our DFT code, on r²SCAN's orbitals, with a screening cutoff of 200 eV and at the same k-point and structures. The program warns of so coarse a mesh, but in one InGaZnO₄ cell a 2×2×2 one moved a level and two barriers by under 0.01 eV (about 1% of a barrier). The gap and the edge are G₀W₀'s, on r²SCAN, with a 2×2×2 mesh and a screening cutoff of 100 eV, and the images' correction is r²SCAN's.", "cell's_gap_eV": 2.98, "level_(+1/−1)_with_the_first_form_at_−1,_from_the_conduction_edge_eV": 0.61}], "notes": ["In the second form at −1, relaxing in HSE06 led to another structure, with a move of 0.6 Å, so that has no value.", "In the second form at −1, a start whose charge was trapped further off, and so doesn't count as this defect's, lay 0.4 eV lower in the search.", "In the second form at −1, the film doesn't go back once the defect is undone, but in r²SCAN stays 1.23 eV over where it began.", "The second search at −1 passed over 1 of its lowest minima, as undoing such a one left the glass itself lower."], "note_on_the_runs": "A run of rough relaxations has up to four, with the time of all and the steps of the longest.", "run_times": ["rough r²SCAN relaxations of a search, in our DFT code, 32 runs (180 to 181 atoms): 43 to 737 s each on 8 vCPUs (AMD EPYC, Intel Xeon).", "relaxations with a learned potential, and not DFT, 2 runs (181 atoms): 7 s each on one shared H100.", "r²SCAN relaxation and single point, in our DFT code, 6 runs (180 to 181 atoms): 187 to 367 s each on 8 vCPUs (AMD EPYC).", "single points in HSE06, DD-PBE0, HISS, with the search for lower states, in our DFT code, 3 runs (180 to 181 atoms): 38 to 56 s each on one H200.", "HSE06 relaxation and single point, in our DFT code, 3 runs (180 to 181 atoms): 21 s each on one H200.", "r²SCAN force constants by finite differences, in our DFT code, 3 runs (181 atoms): 312 to 848 s each on 8 vCPUs (AMD EPYC, Intel Xeon).", "the molecule H₂ in each method, in our DFT code (2 atoms): 149 s on 8 vCPUs (AMD EPYC).", "rough r²SCAN relaxations of a search, in our DFT code, 28 runs (180 to 181 atoms): 170 to 2,277 s each on 4 vCPUs (AMD EPYC, Intel Xeon).", "single points in HSE06, DD-PBE0, HISS, with the search for lower states, in our DFT code (181 atoms): 973 s on 16 vCPUs (AMD EPYC).", "HSE06 relaxation and single point, in our DFT code (181 atoms): 657 s on 16 vCPUs (AMD EPYC).", "single point with r²SCAN, then GW, in our DFT code (180 atoms): 40 s on one H200.", "single point with r²SCAN, then the RPA, in our DFT code, 2 runs (181 atoms): 97 to 99 s each on one H200.", "single points in r²SCAN, HSE06, DD-PBE0, HISS, with the search for lower states, in our DFT code (180 atoms): 158 s on one H200.", "single points in HSE06, with the search for lower states, in our DFT code (180 atoms): 37 s on one H200."]}